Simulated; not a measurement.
{"material": "amorphous SiO₂/largely crystalline HfO₂ with an oxide layer of 75% Ba and 25% W", "family": "dipole layers between amorphous silica and largely crystalline hafnia", "design": {"dopant": "W", "codopant": "Ba", "share": 75}, "added_cations_1e14_per_cm2": {"Ba": 5.44, "W": 1.81}, "method": "Learned potentials made this structure. NEP89 quenched the two films, and PET-MAD relaxed them, and then, with every mass set to 25 u, melted the middle of the stack at 5000 K, held it at 3200 K for 4.5 ps, cooled it to 1400 K in 9 ps and then to 100 K, and relaxed it. r²SCAN at 500 eV (PAW, Γ point, dipole correction) then relaxed it for up to 12 steps, towards 0.12 eV/Å. Atoms tagged 0 stayed where the potentials put them, and those tagged 2 moved as one body. The undoped stacks' and crystalline oxides' values were calculated beforehand in the DFT code, with the same PAW files. A threshold shift is the vacuum step of a blank, which is the same stack with a layer of HfO₂, less this stack's.", "check_against_measurements": "This method missed its check: for six elements, differences between mean shifts were 0.32 V off, where 0.25 was allowed and predicting no change gives 0.44. That supports a large change's direction, and not its size. The other quantities are unchecked. No measured shift was compared for Ba. No measured shift was compared for W.", "limits": "There is no silicon channel, gate metal or fixed charge, and the layer was put at the interface by hand. The potentials have no explicit long-range electrostatics. PET-MAD's energies favour large dipoles more than r²SCAN's do, so it probably exaggerates differences between layers. The slab's free faces can set its gap. The melt's height is fixed by an assumed volume for each oxide, which the added thickness mostly repeats.", "note": "This is one small glass. Its step scatters from glass to glass by 0.6 to 1.2 V, depending on the layer, so only the mean of many is a prediction. A state's shares are as the DFT code divides it among the atoms, and another division would give other shares.", "zero_of_the_shifts": "The blank only adds HfO₂ to HfO₂, which should shift nothing, yet its vacuum step lies 0.26 ± 0.05 V from that of the stack with no layer, for an unknown cause. So the zero of these shifts is unsure by about that much, and those from the blank were mostly more negative than the measured ones.", "threshold_shift_of_all_cells_V": {"mean": -1.109, "standard_error": 0.077, "cells": 126, "mean_from_the_stack_with_no_layer": -0.844}, "r2SCAN": {"vacuum_step_hafnia_less_silica_eV": -0.845, "slab_gap_eV": 3.09, "highest_filled_state_shares": {"O": 0.94, "Si": 0.04, "Hf": 0.0, "Ba": 0.02, "W": 0.0}, "lowest_empty_state_shares": {"O": 0.43, "Si": 0.0, "Hf": 0.04, "Ba": 0.01, "W": 0.52}, "threshold_shift_V": -0.617, "largest_force_left_eV_per_angstrom": 0.924, "dopants": {"Ba": {"effective_coordination_number": 5.4, "oxygen_bond_angstrom": 2.686, "share_of_its_oxygens_on_Si": 0.5, "share_of_its_oxygens_on_Hf": 0.41}, "W": {"effective_coordination_number": 3.98, "oxygen_bond_angstrom": 1.783, "share_of_its_oxygens_on_Si": 0.0, "share_of_its_oxygens_on_Hf": 0.38}}, "Si_O_Si_bridges": 44, "oxygens_on_one_Si": 8, "O_O_bonds": 0}, "structure_from_the_learned_potentials": {"cell_angstrom": [10.5, 10.5, 30.0], "elements": "O Si O O O O O O O O O O O Si Si Si O O Si Si O O O O Si Si O Si Si O Si O Si O O O O Si O Si Si O O O Si O O O O O Si O O O O O O O Si O Si O Si O O Si Si Si Si O O O Hf O O Hf Hf O O O O O O O O O O O O Hf O O O Hf O Hf O O O O O O Hf O Hf O O Hf Hf Hf O O Hf O O O Hf Hf O O O O Hf O Hf Hf O Hf O Hf O Hf O O Hf Hf O O O Hf O O O Hf Ba Ba O O W Ba O O O O Ba O O O Ba O O W Ba O", "tags": "01100111000100001100110111110001100100111000001010010110000111100011001111121122222111212221111211212221112211212222112211212122112221122211121211111111111111111111", "positions_angstrom": [[9.02, 7.674, 6.104], [8.091, 8.419, 12.305], [0.698, 8.254, 10.41], [6.569, 7.898, 8.714], [5.704, 0.952, 7.755], [3.297, 7.71, 10.417], [6.105, 5.052, 13.144], [2.985, 1.733, 9.488], [7.184, 9.766, 6.166], [5.627, 4.313, 5.538], [6.888, 3.154, 7.422], [1.471, 3.206, 11.404], [9.786, 10.264, 6.063], [10.114, 6.482, 6.442], [3.222, 9.884, 6.384], [6.782, 3.162, 5.794], [10.39, 2.703, 17.207], [2.306, 8.766, 12.548], [4.653, 4.762, 6.803], [9.652, 3.538, 6.078], [6.884, 7.341, 12.532], [2.264, 4.155, 9.382], [3.261, 10.345, 7.936], [6.061, 2.695, 9.735], [5.737, 6.226, 12.152], [1.847, 7.203, 9.939], [1.942, 10.334, 10.456], [9.054, 2.363, 16.286], [9.175, 4.836, 8.7], [6.327, 1.685, 5.304], [5.993, 0.391, 6.232], [6.769, 10.124, 10.004], [1.133, 9.402, 11.507], [0.166, 2.249, 5.937], [3.303, 5.57, 6.379], [8.899, 3.463, 15.054], [5.41, 5.811, 7.769], [2.508, 6.942, 6.796], [4.923, 9.128, 11.777], [5.694, 2.566, 11.288], [7.671, 8.905, 9.391], [2.224, 7.022, 8.388], [3.272, 8.268, 6.304], [9.987, 6.098, 8.034], [8.67, 9.215, 6.594], [1.891, 0.118, 5.763], [8.434, 8.297, 10.699], [4.352, 3.371, 7.64], [6.99, 2.799, 12.179], [10.084, 5.055, 5.632], [0.534, 0.724, 6.466], [1.338, 5.955, 10.865], [1.067, 7.062, 6.084], [0.076, 10.187, 12.37], [5.761, 6.06, 10.504], [8.748, 9.251, 8.216], [8.274, 3.358, 5.222], [9.363, 3.619, 7.662], [5.638, 2.512, 8.229], [5.266, 1.048, 11.695], [6.075, 10.189, 11.481], [4.277, 6.826, 12.648], [1.022, 4.461, 10.408], [4.597, 10.316, 5.664], [0.81, 0.624, 8.096], [6.348, 6.304, 8.969], [2.868, 3.01, 10.429], [3.681, 8.135, 11.913], [2.168, 0.381, 8.985], [7.698, 5.417, 8.964], [9.151, 8.017, 13.417], [9.942, 4.334, 10.056], [0.142, 7.56, 19.086], [8.8, 8.906, 19.044], [7.218, 8.859, 21.14], [1.968, 0.75, 24.345], [1.877, 10.287, 20.633], [1.956, 6.38, 19.005], [3.716, 7.149, 24.777], [3.716, 9.956, 24.717], [7.215, 9.958, 24.725], [7.218, 1.899, 24.775], [3.717, 4.707, 24.722], [7.191, 0.864, 20.807], [7.191, 3.567, 21.104], [7.15, 6.114, 20.973], [8.957, 4.753, 22.769], [5.502, 0.992, 18.931], [8.966, 7.475, 22.961], [8.966, 0.753, 24.347], [5.465, 10.001, 22.764], [3.754, 0.844, 20.827], [5.46, 3.519, 19.171], [5.472, 10.23, 20.591], [1.92, 1.193, 19.131], [1.967, 6.001, 24.349], [8.878, 6.379, 19.097], [6.751, 7.548, 16.33], [8.956, 10.002, 22.763], [0.256, 3.617, 21.075], [7.215, 4.709, 24.731], [5.466, 4.753, 22.768], [5.468, 0.752, 24.349], [0.176, 7.311, 17.122], [3.508, 7.726, 19.361], [5.042, 0.602, 15.596], [3.717, 1.897, 24.775], [0.218, 3.338, 23.249], [0.166, 2.34, 19.332], [1.952, 5.015, 20.621], [1.964, 4.749, 22.767], [8.934, 3.627, 19.253], [3.719, 8.587, 23.246], [1.968, 2.222, 22.958], [5.467, 7.474, 22.964], [1.964, 9.998, 22.762], [8.991, 10.26, 20.627], [9.002, 5.006, 20.667], [0.215, 9.957, 24.715], [0.218, 7.149, 24.775], [3.707, 3.599, 21.084], [1.941, 3.708, 19.095], [0.218, 8.586, 23.245], [9.124, 0.872, 15.564], [7.217, 3.342, 23.252], [7.257, 2.352, 19.323], [7.218, 7.151, 24.778], [3.718, 3.338, 23.249], [1.911, 8.924, 19.101], [5.5, 4.844, 20.676], [0.219, 1.898, 24.774], [8.966, 6.003, 24.352], [5.469, 2.225, 22.963], [5.512, 8.633, 19.107], [7.313, 7.566, 19.609], [5.468, 6.002, 24.353], [8.967, 2.226, 22.961], [0.216, 4.707, 24.72], [8.972, 1.083, 19.037], [3.715, 2.291, 19.381], [3.881, 6.126, 20.566], [1.967, 7.472, 22.96], [3.869, 7.244, 17.2], [7.216, 8.592, 23.249], [8.121, 5.937, 14.518], [6.035, 2.961, 14.583], [3.69, 8.843, 21.059], [7.6, 2.374, 17.14], [5.479, 6.5, 17.003], [9.365, 1.853, 12.764], [6.011, 6.045, 18.661], [3.119, 2.388, 14.544], [5.349, 5.088, 15.999], [3.546, 2.426, 17.279], [0.247, 9.195, 15.161], [2.194, 0.033, 16.018], [4.197, 3.314, 11.321], [0.159, 8.885, 21.015], [7.117, 10.26, 16.978], [0.231, 6.137, 20.745], [0.167, 0.927, 20.896], [3.413, 1.293, 15.88], [1.424, 4.917, 16.884], [7.356, 9.917, 12.5]]}, "structure_after_r2SCAN": {"cell_angstrom": [10.5, 10.5, 30.0], "elements": "O Si O O O O O O O O O O O Si Si Si O O Si Si O O O O Si Si O Si Si O Si O Si O O O O Si O Si Si O O O Si O O O O O Si O O O O O O O Si O Si O Si O O Si Si Si Si O O O Hf O O Hf Hf O O O O O O O O O O O O Hf O O O Hf O Hf O O O O O O Hf O Hf O O Hf Hf Hf O O Hf O O O Hf Hf O O O O Hf O Hf Hf O Hf O Hf O Hf O O Hf Hf O O O Hf O O O Hf Ba Ba O O W Ba O O O O Ba O O O Ba O O W Ba O", "tags": "01100111000100001100110111110001100100111000001010010110000111100011001111121122222111212221111211212221112211212222112211212122112221122211121211111111111111111111", "positions_angstrom": [[9.02, 7.674, 6.104], [8.039, 8.493, 12.254], [0.705, 8.275, 10.333], [6.569, 7.898, 8.714], [5.704, 0.952, 7.755], [3.3, 7.646, 10.429], [6.23, 5.132, 13.129], [2.928, 1.769, 9.451], [7.184, 9.766, 6.166], [5.627, 4.313, 5.538], [6.888, 3.154, 7.422], [1.422, 3.235, 11.374], [9.786, 10.264, 6.063], [10.114, 6.482, 6.442], [3.222, 9.884, 6.384], [6.782, 3.162, 5.794], [10.176, 2.336, 16.616], [2.269, 8.721, 12.514], [4.653, 4.762, 6.803], [9.652, 3.538, 6.078], [6.832, 7.449, 12.45], [2.22, 4.196, 9.36], [3.261, 10.345, 7.936], [6.032, 2.763, 9.725], [5.774, 6.262, 12.141], [1.844, 7.198, 9.932], [1.984, 10.328, 10.453], [8.82, 2.153, 15.727], [9.175, 4.836, 8.7], [6.327, 1.685, 5.304], [5.993, 0.391, 6.232], [6.718, 10.12, 9.95], [1.132, 9.392, 11.463], [0.166, 2.249, 5.937], [3.303, 5.57, 6.379], [8.803, 3.389, 14.649], [5.41, 5.811, 7.769], [2.508, 6.942, 6.796], [4.87, 9.125, 11.777], [5.579, 2.551, 11.249], [7.656, 8.916, 9.375], [2.224, 7.022, 8.388], [3.272, 8.268, 6.304], [9.987, 6.098, 8.034], [8.67, 9.215, 6.594], [1.891, 0.118, 5.763], [8.454, 8.359, 10.672], [4.352, 3.371, 7.64], [6.817, 2.74, 12.2], [10.084, 5.055, 5.632], [0.534, 0.724, 6.466], [1.287, 5.978, 10.884], [1.067, 7.062, 6.084], [0.046, 10.157, 12.289], [5.752, 6.061, 10.491], [8.748, 9.251, 8.216], [8.274, 3.358, 5.222], [9.363, 3.619, 7.662], [5.638, 2.512, 8.229], [5.099, 1.021, 11.483], [5.99, 10.198, 11.413], [4.284, 6.806, 12.67], [0.99, 4.494, 10.396], [4.597, 10.316, 5.664], [0.81, 0.624, 8.096], [6.348, 6.304, 8.969], [2.805, 3.033, 10.403], [3.666, 8.098, 11.92], [2.168, 0.381, 8.985], [7.698, 5.417, 8.964], [9.086, 8.107, 13.37], [9.911, 4.343, 10.063], [-0.298, 7.156, 18.3], [8.349, 8.544, 18.226], [6.811, 8.481, 20.345], [1.522, 0.395, 23.57], [1.456, 9.912, 19.871], [1.553, 5.992, 18.18], [3.271, 6.794, 24.002], [3.271, 9.601, 23.943], [6.77, 9.603, 23.951], [6.773, 1.544, 24.001], [3.272, 4.352, 23.948], [6.775, 0.503, 20.068], [6.738, 3.232, 20.34], [6.654, 5.769, 20.106], [8.512, 4.398, 21.994], [5.104, 0.669, 18.169], [8.52, 7.119, 22.187], [8.521, 0.397, 23.573], [5.02, 9.646, 21.989], [3.341, 0.489, 20.067], [5.065, 3.208, 18.379], [5.053, 9.89, 19.824], [1.522, 0.817, 18.378], [1.522, 5.646, 23.575], [8.382, 6.007, 18.27], [6.22, 7.231, 15.578], [8.51, 9.647, 21.989], [-0.155, 3.28, 20.335], [6.769, 4.354, 23.956], [5.02, 4.398, 21.994], [5.023, 0.396, 23.574], [-0.313, 6.992, 16.333], [3.056, 7.376, 18.627], [4.97, 0.623, 14.704], [3.271, 1.542, 24.001], [-0.228, 2.982, 22.475], [-0.219, 1.978, 18.68], [1.529, 4.667, 19.854], [1.519, 4.394, 21.992], [8.534, 3.258, 18.542], [3.273, 8.232, 22.472], [1.522, 1.867, 22.183], [5.022, 7.119, 22.189], [1.519, 9.642, 21.988], [8.569, 9.865, 19.854], [8.526, 4.673, 19.886], [-0.231, 9.601, 23.94], [-0.228, 6.794, 24.001], [3.298, 3.229, 20.315], [1.587, 3.322, 18.376], [-0.228, 8.231, 22.471], [8.877, 0.733, 14.915], [6.772, 2.987, 22.478], [6.844, 1.993, 18.621], [6.773, 6.795, 24.003], [3.272, 2.983, 22.474], [1.429, 8.544, 18.344], [5.022, 4.51, 19.902], [-0.227, 1.542, 24.0], [8.52, 5.648, 23.578], [5.024, 1.869, 22.189], [5.051, 8.343, 18.394], [6.823, 7.244, 18.771], [5.023, 5.647, 23.579], [8.522, 1.871, 22.187], [-0.23, 4.352, 23.946], [8.581, 0.715, 18.305], [3.314, 1.932, 18.629], [3.391, 5.782, 19.881], [1.522, 7.116, 22.185], [3.344, 7.407, 16.461], [6.771, 8.236, 22.475], [8.376, 5.995, 14.597], [5.884, 3.156, 14.548], [3.214, 8.501, 20.295], [7.333, 2.12, 16.494], [4.757, 6.387, 16.176], [9.248, 1.84, 12.43], [5.237, 5.83, 17.827], [2.417, 1.752, 13.83], [4.069, 4.978, 15.334], [3.247, 2.18, 16.492], [0.197, 9.26, 14.958], [2.513, -0.571, 15.614], [4.118, 3.352, 11.3], [-0.302, 8.499, 20.235], [6.874, 9.959, 16.067], [-0.223, 5.764, 19.909], [-0.245, 0.541, 20.18], [3.262, 0.951, 15.151], [1.406, 4.285, 16.048], [7.283, 9.985, 12.432]]}, "run_times": ["melt and quench of 2 cells with the learned potential PET-MAD, 64 runs (164 atoms): 1,806 to 5,911 s each on 4 vCPUs (AMD EPYC, Intel Xeon).", "r²SCAN relaxation, 127 runs (164 atoms): 127 to 850 s each on 16 vCPUs (AMD EPYC, Intel Xeon).", "HSE06 single point, 4 runs (164 atoms): 457 to 719 s each on 16 vCPUs (AMD EPYC)."]}